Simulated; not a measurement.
{"series": "on amorphous SiO₂ with 4.1 OH per nm²: first a precursor of Si binds at O–H and loses Cl as HCl; and in this step H₂O replaces the grafted group's Cl with OH, releasing HCl", "what_changes": "the rest of the precursor", "about": "These values are gathered from the members' own records, and the series may have further members that aren't given here. A pair of members is compared in the methods that have both. The methods disagree on it if two put it in opposite orders, each by more than any stated margin, and it's otherwise too close to tell if one is within that margin. Signs are counted likewise. A percentage is null where the mean size is within the margin. Agreement between methods doesn't show that they're right.", "quantities": [{"quantity": "the barrier from the lowest earlier minimum on the surface to the saddle, in eV", "methods_and_checks": [{"for": ["SiMeCl₃"], "about": "Plane-wave PAW DFT on slabs in VASP 6.6.1, with no zero-point terms. A learned potential proposed the structures, r²SCAN+rVV10 converged them, and any other method is a single point on those. This sort of step missed our check against measurements. Against 4 measured apparent activation energies, of silanes with silica's OH and of water with Al–CH₃, with zero-point terms added, r²SCAN+rVV10 was off by 0.27 eV on average (31% of their mean size), and too low in 2. On the same structures the error was 0.26 eV (30%) in HSE06-D3(BJ), 0.28 eV (33%) in rev-vdW-DF2, 0.48 eV (56%) in RPBE. Of 5 differences over 0.3 eV between those cases, r²SCAN+rVV10 had the right sign in 3, and was off by 0.45 eV (55%) on average. One reference was measured in supercritical CO₂, and one is our slope through two measured rates. No barrier of a metal precursor, or on a nitride, was checked. As a rough test of energies, one molecule's ligand exchanges in r²SCAN+rVV10 released this share of a whole cycle's measured heat, which includes the film's condensation: 72% for Al₂O₃. These checks, and any counts of repeated searches, are from calculations in our DFT code, another code. On our DFT code's structures for 81 cases, VASP's barriers and energies differed from that code's by a mean 0.016 eV in r²SCAN+rVV10 (1.4% of their mean size), by 0.009 eV or less in HSE06-D3(BJ) and RPBE (under 1%), and by 0.031 eV in rev-vdW-DF2 (3%). In the 38 quickest of 64 cases that were repeated whole, r²SCAN+rVV10's values differed by a median 0.013 eV (1%). But three of those searches ended with another path or site, and had values up to fourfold, or 1.5 eV, apart. RPBE has no dispersion term, so can put a state that dispersion binds, as it does a large adsorbed molecule, far too high. The methods' agreement is therefore also counted without it."}, {"for": ["SiMe₂Cl₂"], "about": "Plane-wave PAW DFT on slabs in VASP 6.6.1, with no zero-point terms. A learned potential proposed the structures, r²SCAN+rVV10 converged them, and any other method is a single point on those. This sort of step missed our check against measurements. Against 4 measured apparent activation energies, of silanes with silica's OH and of water with Al–CH₃, with zero-point terms added, r²SCAN+rVV10 was off by 0.27 eV on average (31% of their mean size), and too low in 2. On the same structures the error was 0.26 eV (30%) in HSE06-D3(BJ), 0.28 eV (33%) in rev-vdW-DF2, 0.48 eV (56%) in RPBE. Of 5 differences over 0.3 eV between those cases, r²SCAN+rVV10 had the right sign in 3, and was off by 0.45 eV (55%) on average. One reference was measured in supercritical CO₂, and one is our slope through two measured rates. No barrier of a metal precursor, or on a nitride, was checked. As a rough test of energies, one molecule's ligand exchanges in r²SCAN+rVV10 released this share of a whole cycle's measured heat, which includes the film's condensation: 72% for Al₂O₃. These checks, and any counts of repeated searches, are from calculations in our DFT code, another code. On our DFT code's structures for 81 cases, VASP's barriers and energies differed from that code's by a mean 0.016 eV in r²SCAN+rVV10 (1.4% of their mean size), by 0.009 eV or less in HSE06-D3(BJ) and RPBE (under 1%), and by 0.031 eV in rev-vdW-DF2 (3%). In the 38 quickest of 64 cases that were repeated whole, r²SCAN+rVV10's values differed by a median 0.013 eV (1%). But three of those searches ended with another path or site, and had values up to fourfold, or 1.5 eV, apart. RPBE has no dispersion term, so can put a state that dispersion binds, as it does a large adsorbed molecule, far too high. The methods' agreement is therefore also counted without it. A value “on a cluster” is a hybrid's on the slab, corrected to the named method on a cluster that is cut from it, and so isn't independent of that hybrid's."}], "members": [{"member": "SiMeCl₃", "note": "Its own record lists a doubt. It lies at whichever site of one amorphous patch its own search chose, so a difference from another member can be that of their sites.", "r²SCAN+rVV10": 0.74, "HSE06-D3(BJ)": 0.81, "rev-vdW-DF2": 0.75, "RPBE": 0.97}, {"member": "SiMe₂Cl₂", "note": "It lies at whichever site of one amorphous patch its own search chose, so a difference from another member can be that of their sites.", "r²SCAN+rVV10": 0.91, "CCSD(T) on a cluster": 1.02, "HSE06-D3(BJ)": 1.0, "rev-vdW-DF2": 0.92, "RPBE": 1.21, "ωB97M-V on a cluster": 0.96}], "agreement": {"margin": 0.03, "all methods but RPBE and CCSD(T) on a cluster and ωB97M-V on a cluster": {"on_each_member's_sign": {"agree": 2, "disagree": 0}, "on_each_pair's_order": {"agree": 1, "disagree": 0}}, "all methods": {"on_each_member's_sign": {"agree": 2, "disagree": 0}, "on_each_pair's_order": {"agree": 1, "disagree": 0}}, "HSE06-D3(BJ) against r²SCAN+rVV10": {"on_each_member's_sign": {"agree": 2, "disagree": 0}, "on_each_pair's_order": {"agree": 1, "disagree": 0}, "mean_difference": 0.08, "mean_absolute_difference_as_percent_of_the_mean_size": 9.7, "mean_absolute_difference_in_changes_between_members_as_percent_of_their_mean_size": 11.8}, "rev-vdW-DF2 against r²SCAN+rVV10": {"on_each_member's_sign": {"agree": 2, "disagree": 0}, "on_each_pair's_order": {"agree": 1, "disagree": 0}, "mean_difference": 0.01, "mean_absolute_difference_as_percent_of_the_mean_size": 1.2, "mean_absolute_difference_in_changes_between_members_as_percent_of_their_mean_size": 0.0}, "RPBE against r²SCAN+rVV10": {"on_each_member's_sign": {"agree": 2, "disagree": 0}, "on_each_pair's_order": {"agree": 1, "disagree": 0}, "mean_difference": 0.265, "mean_absolute_difference_as_percent_of_the_mean_size": 32.1, "mean_absolute_difference_in_changes_between_members_as_percent_of_their_mean_size": 41.2}}}, {"quantity": "the largest rise on the whole way from the reactants to the products, any desorption included, in eV", "methods_and_checks": [{"for": ["SiMeCl₃"], "about": "Plane-wave PAW DFT on slabs in VASP 6.6.1, with no zero-point terms. A learned potential proposed the structures, r²SCAN+rVV10 converged them, and any other method is a single point on those. This sort of step missed our check against measurements. Against 4 measured apparent activation energies, of silanes with silica's OH and of water with Al–CH₃, with zero-point terms added, r²SCAN+rVV10 was off by 0.27 eV on average (31% of their mean size), and too low in 2. On the same structures the error was 0.26 eV (30%) in HSE06-D3(BJ), 0.28 eV (33%) in rev-vdW-DF2, 0.48 eV (56%) in RPBE. Of 5 differences over 0.3 eV between those cases, r²SCAN+rVV10 had the right sign in 3, and was off by 0.45 eV (55%) on average. One reference was measured in supercritical CO₂, and one is our slope through two measured rates. No barrier of a metal precursor, or on a nitride, was checked. As a rough test of energies, one molecule's ligand exchanges in r²SCAN+rVV10 released this share of a whole cycle's measured heat, which includes the film's condensation: 72% for Al₂O₃. These checks, and any counts of repeated searches, are from calculations in our DFT code, another code. On our DFT code's structures for 81 cases, VASP's barriers and energies differed from that code's by a mean 0.016 eV in r²SCAN+rVV10 (1.4% of their mean size), by 0.009 eV or less in HSE06-D3(BJ) and RPBE (under 1%), and by 0.031 eV in rev-vdW-DF2 (3%). In the 38 quickest of 64 cases that were repeated whole, r²SCAN+rVV10's values differed by a median 0.013 eV (1%). But three of those searches ended with another path or site, and had values up to fourfold, or 1.5 eV, apart. RPBE has no dispersion term, so can put a state that dispersion binds, as it does a large adsorbed molecule, far too high. The methods' agreement is therefore also counted without it."}, {"for": ["SiMe₂Cl₂"], "about": "Plane-wave PAW DFT on slabs in VASP 6.6.1, with no zero-point terms. A learned potential proposed the structures, r²SCAN+rVV10 converged them, and any other method is a single point on those. This sort of step missed our check against measurements. Against 4 measured apparent activation energies, of silanes with silica's OH and of water with Al–CH₃, with zero-point terms added, r²SCAN+rVV10 was off by 0.27 eV on average (31% of their mean size), and too low in 2. On the same structures the error was 0.26 eV (30%) in HSE06-D3(BJ), 0.28 eV (33%) in rev-vdW-DF2, 0.48 eV (56%) in RPBE. Of 5 differences over 0.3 eV between those cases, r²SCAN+rVV10 had the right sign in 3, and was off by 0.45 eV (55%) on average. One reference was measured in supercritical CO₂, and one is our slope through two measured rates. No barrier of a metal precursor, or on a nitride, was checked. As a rough test of energies, one molecule's ligand exchanges in r²SCAN+rVV10 released this share of a whole cycle's measured heat, which includes the film's condensation: 72% for Al₂O₃. These checks, and any counts of repeated searches, are from calculations in our DFT code, another code. On our DFT code's structures for 81 cases, VASP's barriers and energies differed from that code's by a mean 0.016 eV in r²SCAN+rVV10 (1.4% of their mean size), by 0.009 eV or less in HSE06-D3(BJ) and RPBE (under 1%), and by 0.031 eV in rev-vdW-DF2 (3%). In the 38 quickest of 64 cases that were repeated whole, r²SCAN+rVV10's values differed by a median 0.013 eV (1%). But three of those searches ended with another path or site, and had values up to fourfold, or 1.5 eV, apart. RPBE has no dispersion term, so can put a state that dispersion binds, as it does a large adsorbed molecule, far too high. The methods' agreement is therefore also counted without it. A value “on a cluster” is a hybrid's on the slab, corrected to the named method on a cluster that is cut from it, and so isn't independent of that hybrid's."}], "members": [{"member": "SiMeCl₃", "note": "Its own record lists a doubt. It lies at whichever site of one amorphous patch its own search chose, so a difference from another member can be that of their sites.", "r²SCAN+rVV10": 0.74, "HSE06-D3(BJ)": 0.81, "rev-vdW-DF2": 0.75, "RPBE": 0.97}, {"member": "SiMe₂Cl₂", "note": "It lies at whichever site of one amorphous patch its own search chose, so a difference from another member can be that of their sites.", "r²SCAN+rVV10": 0.91, "CCSD(T) on a cluster": 1.02, "HSE06-D3(BJ)": 1.0, "rev-vdW-DF2": 0.92, "RPBE": 1.21, "ωB97M-V on a cluster": 0.96}], "agreement": {"margin": 0.03, "all methods but RPBE and CCSD(T) on a cluster and ωB97M-V on a cluster": {"on_each_member's_sign": {"agree": 2, "disagree": 0}, "on_each_pair's_order": {"agree": 1, "disagree": 0}}, "all methods": {"on_each_member's_sign": {"agree": 2, "disagree": 0}, "on_each_pair's_order": {"agree": 1, "disagree": 0}}, "HSE06-D3(BJ) against r²SCAN+rVV10": {"on_each_member's_sign": {"agree": 2, "disagree": 0}, "on_each_pair's_order": {"agree": 1, "disagree": 0}, "mean_difference": 0.08, "mean_absolute_difference_as_percent_of_the_mean_size": 9.7, "mean_absolute_difference_in_changes_between_members_as_percent_of_their_mean_size": 11.8}, "rev-vdW-DF2 against r²SCAN+rVV10": {"on_each_member's_sign": {"agree": 2, "disagree": 0}, "on_each_pair's_order": {"agree": 1, "disagree": 0}, "mean_difference": 0.01, "mean_absolute_difference_as_percent_of_the_mean_size": 1.2, "mean_absolute_difference_in_changes_between_members_as_percent_of_their_mean_size": 0.0}, "RPBE against r²SCAN+rVV10": {"on_each_member's_sign": {"agree": 2, "disagree": 0}, "on_each_pair's_order": {"agree": 1, "disagree": 0}, "mean_difference": 0.265, "mean_absolute_difference_as_percent_of_the_mean_size": 32.1, "mean_absolute_difference_in_changes_between_members_as_percent_of_their_mean_size": 41.2}}}, {"quantity": "the saddle's energy from the gas, in eV", "methods_and_checks": [{"for": ["SiMeCl₃"], "about": "Plane-wave PAW DFT on slabs in VASP 6.6.1, with no zero-point terms. A learned potential proposed the structures, r²SCAN+rVV10 converged them, and any other method is a single point on those. This sort of step missed our check against measurements. Against 4 measured apparent activation energies, of silanes with silica's OH and of water with Al–CH₃, with zero-point terms added, r²SCAN+rVV10 was off by 0.27 eV on average (31% of their mean size), and too low in 2. On the same structures the error was 0.26 eV (30%) in HSE06-D3(BJ), 0.28 eV (33%) in rev-vdW-DF2, 0.48 eV (56%) in RPBE. Of 5 differences over 0.3 eV between those cases, r²SCAN+rVV10 had the right sign in 3, and was off by 0.45 eV (55%) on average. One reference was measured in supercritical CO₂, and one is our slope through two measured rates. No barrier of a metal precursor, or on a nitride, was checked. As a rough test of energies, one molecule's ligand exchanges in r²SCAN+rVV10 released this share of a whole cycle's measured heat, which includes the film's condensation: 72% for Al₂O₃. These checks, and any counts of repeated searches, are from calculations in our DFT code, another code. On our DFT code's structures for 81 cases, VASP's barriers and energies differed from that code's by a mean 0.016 eV in r²SCAN+rVV10 (1.4% of their mean size), by 0.009 eV or less in HSE06-D3(BJ) and RPBE (under 1%), and by 0.031 eV in rev-vdW-DF2 (3%). In the 38 quickest of 64 cases that were repeated whole, r²SCAN+rVV10's values differed by a median 0.013 eV (1%). But three of those searches ended with another path or site, and had values up to fourfold, or 1.5 eV, apart. RPBE has no dispersion term, so can put a state that dispersion binds, as it does a large adsorbed molecule, far too high. The methods' agreement is therefore also counted without it."}, {"for": ["SiMe₂Cl₂"], "about": "Plane-wave PAW DFT on slabs in VASP 6.6.1, with no zero-point terms. A learned potential proposed the structures, r²SCAN+rVV10 converged them, and any other method is a single point on those. This sort of step missed our check against measurements. Against 4 measured apparent activation energies, of silanes with silica's OH and of water with Al–CH₃, with zero-point terms added, r²SCAN+rVV10 was off by 0.27 eV on average (31% of their mean size), and too low in 2. On the same structures the error was 0.26 eV (30%) in HSE06-D3(BJ), 0.28 eV (33%) in rev-vdW-DF2, 0.48 eV (56%) in RPBE. Of 5 differences over 0.3 eV between those cases, r²SCAN+rVV10 had the right sign in 3, and was off by 0.45 eV (55%) on average. One reference was measured in supercritical CO₂, and one is our slope through two measured rates. No barrier of a metal precursor, or on a nitride, was checked. As a rough test of energies, one molecule's ligand exchanges in r²SCAN+rVV10 released this share of a whole cycle's measured heat, which includes the film's condensation: 72% for Al₂O₃. These checks, and any counts of repeated searches, are from calculations in our DFT code, another code. On our DFT code's structures for 81 cases, VASP's barriers and energies differed from that code's by a mean 0.016 eV in r²SCAN+rVV10 (1.4% of their mean size), by 0.009 eV or less in HSE06-D3(BJ) and RPBE (under 1%), and by 0.031 eV in rev-vdW-DF2 (3%). In the 38 quickest of 64 cases that were repeated whole, r²SCAN+rVV10's values differed by a median 0.013 eV (1%). But three of those searches ended with another path or site, and had values up to fourfold, or 1.5 eV, apart. RPBE has no dispersion term, so can put a state that dispersion binds, as it does a large adsorbed molecule, far too high. The methods' agreement is therefore also counted without it. A value “on a cluster” is a hybrid's on the slab, corrected to the named method on a cluster that is cut from it, and so isn't independent of that hybrid's."}], "members": [{"member": "SiMeCl₃", "note": "Its own record lists a doubt. It lies at whichever site of one amorphous patch its own search chose, so a difference from another member can be that of their sites.", "r²SCAN+rVV10": 0.21, "HSE06-D3(BJ)": 0.32, "rev-vdW-DF2": 0.26, "RPBE": 0.79}, {"member": "SiMe₂Cl₂", "note": "It lies at whichever site of one amorphous patch its own search chose, so a difference from another member can be that of their sites.", "r²SCAN+rVV10": 0.39, "CCSD(T) on a cluster": 0.56, "HSE06-D3(BJ)": 0.51, "rev-vdW-DF2": 0.44, "RPBE": 0.96, "ωB97M-V on a cluster": 0.48}], "agreement": {"margin": 0.03, "all methods but RPBE and CCSD(T) on a cluster and ωB97M-V on a cluster": {"on_each_member's_sign": {"agree": 2, "disagree": 0}, "on_each_pair's_order": {"agree": 1, "disagree": 0}}, "all methods": {"on_each_member's_sign": {"agree": 2, "disagree": 0}, "on_each_pair's_order": {"agree": 1, "disagree": 0}}, "HSE06-D3(BJ) against r²SCAN+rVV10": {"on_each_member's_sign": {"agree": 2, "disagree": 0}, "on_each_pair's_order": {"agree": 1, "disagree": 0}, "mean_difference": 0.115, "mean_absolute_difference_as_percent_of_the_mean_size": 38.3, "mean_absolute_difference_in_changes_between_members_as_percent_of_their_mean_size": 5.6}, "rev-vdW-DF2 against r²SCAN+rVV10": {"on_each_member's_sign": {"agree": 2, "disagree": 0}, "on_each_pair's_order": {"agree": 1, "disagree": 0}, "mean_difference": 0.05, "mean_absolute_difference_as_percent_of_the_mean_size": 16.7, "mean_absolute_difference_in_changes_between_members_as_percent_of_their_mean_size": 0.0}, "RPBE against r²SCAN+rVV10": {"on_each_member's_sign": {"agree": 2, "disagree": 0}, "on_each_pair's_order": {"agree": 1, "disagree": 0}, "mean_difference": 0.575, "mean_absolute_difference_as_percent_of_the_mean_size": 191.7, "mean_absolute_difference_in_changes_between_members_as_percent_of_their_mean_size": 5.6}}}, {"quantity": "the adsorption energy, in eV", "methods_and_checks": [{"for": ["SiMeCl₃"], "about": "Plane-wave PAW DFT on slabs in VASP 6.6.1, with no zero-point terms. A learned potential proposed the structures, r²SCAN+rVV10 converged them, and any other method is a single point on those. This sort of step missed our check against measurements. Against 4 measured apparent activation energies, of silanes with silica's OH and of water with Al–CH₃, with zero-point terms added, r²SCAN+rVV10 was off by 0.27 eV on average (31% of their mean size), and too low in 2. On the same structures the error was 0.26 eV (30%) in HSE06-D3(BJ), 0.28 eV (33%) in rev-vdW-DF2, 0.48 eV (56%) in RPBE. Of 5 differences over 0.3 eV between those cases, r²SCAN+rVV10 had the right sign in 3, and was off by 0.45 eV (55%) on average. One reference was measured in supercritical CO₂, and one is our slope through two measured rates. No barrier of a metal precursor, or on a nitride, was checked. As a rough test of energies, one molecule's ligand exchanges in r²SCAN+rVV10 released this share of a whole cycle's measured heat, which includes the film's condensation: 72% for Al₂O₃. These checks, and any counts of repeated searches, are from calculations in our DFT code, another code. On our DFT code's structures for 81 cases, VASP's barriers and energies differed from that code's by a mean 0.016 eV in r²SCAN+rVV10 (1.4% of their mean size), by 0.009 eV or less in HSE06-D3(BJ) and RPBE (under 1%), and by 0.031 eV in rev-vdW-DF2 (3%). In the 38 quickest of 64 cases that were repeated whole, r²SCAN+rVV10's values differed by a median 0.013 eV (1%). But three of those searches ended with another path or site, and had values up to fourfold, or 1.5 eV, apart. RPBE has no dispersion term, so can put a state that dispersion binds, as it does a large adsorbed molecule, far too high. The methods' agreement is therefore also counted without it."}, {"for": ["SiMe₂Cl₂"], "about": "Plane-wave PAW DFT on slabs in VASP 6.6.1, with no zero-point terms. A learned potential proposed the structures, r²SCAN+rVV10 converged them, and any other method is a single point on those. This sort of step missed our check against measurements. Against 4 measured apparent activation energies, of silanes with silica's OH and of water with Al–CH₃, with zero-point terms added, r²SCAN+rVV10 was off by 0.27 eV on average (31% of their mean size), and too low in 2. On the same structures the error was 0.26 eV (30%) in HSE06-D3(BJ), 0.28 eV (33%) in rev-vdW-DF2, 0.48 eV (56%) in RPBE. Of 5 differences over 0.3 eV between those cases, r²SCAN+rVV10 had the right sign in 3, and was off by 0.45 eV (55%) on average. One reference was measured in supercritical CO₂, and one is our slope through two measured rates. No barrier of a metal precursor, or on a nitride, was checked. As a rough test of energies, one molecule's ligand exchanges in r²SCAN+rVV10 released this share of a whole cycle's measured heat, which includes the film's condensation: 72% for Al₂O₃. These checks, and any counts of repeated searches, are from calculations in our DFT code, another code. On our DFT code's structures for 81 cases, VASP's barriers and energies differed from that code's by a mean 0.016 eV in r²SCAN+rVV10 (1.4% of their mean size), by 0.009 eV or less in HSE06-D3(BJ) and RPBE (under 1%), and by 0.031 eV in rev-vdW-DF2 (3%). In the 38 quickest of 64 cases that were repeated whole, r²SCAN+rVV10's values differed by a median 0.013 eV (1%). But three of those searches ended with another path or site, and had values up to fourfold, or 1.5 eV, apart. RPBE has no dispersion term, so can put a state that dispersion binds, as it does a large adsorbed molecule, far too high. The methods' agreement is therefore also counted without it. A value “on a cluster” is a hybrid's on the slab, corrected to the named method on a cluster that is cut from it, and so isn't independent of that hybrid's."}], "members": [{"member": "SiMeCl₃", "note": "Its own record lists a doubt. It lies at whichever site of one amorphous patch its own search chose, so a difference from another member can be that of their sites.", "r²SCAN+rVV10": -0.53, "HSE06-D3(BJ)": -0.49, "rev-vdW-DF2": -0.48, "RPBE": -0.19}, {"member": "SiMe₂Cl₂", "note": "It lies at whichever site of one amorphous patch its own search chose, so a difference from another member can be that of their sites.", "r²SCAN+rVV10": -0.52, "CCSD(T) on a cluster": -0.46, "HSE06-D3(BJ)": -0.49, "rev-vdW-DF2": -0.48, "RPBE": -0.25, "ωB97M-V on a cluster": -0.48}], "agreement": {"margin": 0.03, "all methods but RPBE and CCSD(T) on a cluster and ωB97M-V on a cluster": {"on_each_member's_sign": {"agree": 2, "disagree": 0}, "on_each_pair's_order": {"agree": 0, "disagree": 0, "too_close_to_tell": 1}}, "all methods": {"on_each_member's_sign": {"agree": 2, "disagree": 0}, "on_each_pair's_order": {"agree": 0, "disagree": 0, "too_close_to_tell": 1}}, "HSE06-D3(BJ) against r²SCAN+rVV10": {"on_each_member's_sign": {"agree": 2, "disagree": 0}, "on_each_pair's_order": {"agree": 0, "disagree": 0, "too_close_to_tell": 1}, "mean_difference": 0.035, "mean_absolute_difference_as_percent_of_the_mean_size": 6.7, "mean_absolute_difference_in_changes_between_members_as_percent_of_their_mean_size": null}, "rev-vdW-DF2 against r²SCAN+rVV10": {"on_each_member's_sign": {"agree": 2, "disagree": 0}, "on_each_pair's_order": {"agree": 0, "disagree": 0, "too_close_to_tell": 1}, "mean_difference": 0.045, "mean_absolute_difference_as_percent_of_the_mean_size": 8.6, "mean_absolute_difference_in_changes_between_members_as_percent_of_their_mean_size": null}, "RPBE against r²SCAN+rVV10": {"on_each_member's_sign": {"agree": 2, "disagree": 0}, "on_each_pair's_order": {"agree": 0, "disagree": 0, "too_close_to_tell": 1}, "mean_difference": 0.305, "mean_absolute_difference_as_percent_of_the_mean_size": 58.1, "mean_absolute_difference_in_changes_between_members_as_percent_of_their_mean_size": null}}}, {"quantity": "the reaction energy, in eV", "methods_and_checks": [{"for": ["SiMeCl₃"], "about": "Plane-wave PAW DFT on slabs in VASP 6.6.1, with no zero-point terms. A learned potential proposed the structures, r²SCAN+rVV10 converged them, and any other method is a single point on those. This sort of step missed our check against measurements. Against 4 measured apparent activation energies, of silanes with silica's OH and of water with Al–CH₃, with zero-point terms added, r²SCAN+rVV10 was off by 0.27 eV on average (31% of their mean size), and too low in 2. On the same structures the error was 0.26 eV (30%) in HSE06-D3(BJ), 0.28 eV (33%) in rev-vdW-DF2, 0.48 eV (56%) in RPBE. Of 5 differences over 0.3 eV between those cases, r²SCAN+rVV10 had the right sign in 3, and was off by 0.45 eV (55%) on average. One reference was measured in supercritical CO₂, and one is our slope through two measured rates. No barrier of a metal precursor, or on a nitride, was checked. As a rough test of energies, one molecule's ligand exchanges in r²SCAN+rVV10 released this share of a whole cycle's measured heat, which includes the film's condensation: 72% for Al₂O₃. These checks, and any counts of repeated searches, are from calculations in our DFT code, another code. On our DFT code's structures for 81 cases, VASP's barriers and energies differed from that code's by a mean 0.016 eV in r²SCAN+rVV10 (1.4% of their mean size), by 0.009 eV or less in HSE06-D3(BJ) and RPBE (under 1%), and by 0.031 eV in rev-vdW-DF2 (3%). In the 38 quickest of 64 cases that were repeated whole, r²SCAN+rVV10's values differed by a median 0.013 eV (1%). But three of those searches ended with another path or site, and had values up to fourfold, or 1.5 eV, apart. RPBE has no dispersion term, so can put a state that dispersion binds, as it does a large adsorbed molecule, far too high. The methods' agreement is therefore also counted without it."}, {"for": ["SiMe₂Cl₂"], "about": "Plane-wave PAW DFT on slabs in VASP 6.6.1, with no zero-point terms. A learned potential proposed the structures, r²SCAN+rVV10 converged them, and any other method is a single point on those. This sort of step missed our check against measurements. Against 4 measured apparent activation energies, of silanes with silica's OH and of water with Al–CH₃, with zero-point terms added, r²SCAN+rVV10 was off by 0.27 eV on average (31% of their mean size), and too low in 2. On the same structures the error was 0.26 eV (30%) in HSE06-D3(BJ), 0.28 eV (33%) in rev-vdW-DF2, 0.48 eV (56%) in RPBE. Of 5 differences over 0.3 eV between those cases, r²SCAN+rVV10 had the right sign in 3, and was off by 0.45 eV (55%) on average. One reference was measured in supercritical CO₂, and one is our slope through two measured rates. No barrier of a metal precursor, or on a nitride, was checked. As a rough test of energies, one molecule's ligand exchanges in r²SCAN+rVV10 released this share of a whole cycle's measured heat, which includes the film's condensation: 72% for Al₂O₃. These checks, and any counts of repeated searches, are from calculations in our DFT code, another code. On our DFT code's structures for 81 cases, VASP's barriers and energies differed from that code's by a mean 0.016 eV in r²SCAN+rVV10 (1.4% of their mean size), by 0.009 eV or less in HSE06-D3(BJ) and RPBE (under 1%), and by 0.031 eV in rev-vdW-DF2 (3%). In the 38 quickest of 64 cases that were repeated whole, r²SCAN+rVV10's values differed by a median 0.013 eV (1%). But three of those searches ended with another path or site, and had values up to fourfold, or 1.5 eV, apart. RPBE has no dispersion term, so can put a state that dispersion binds, as it does a large adsorbed molecule, far too high. The methods' agreement is therefore also counted without it. A value “on a cluster” is a hybrid's on the slab, corrected to the named method on a cluster that is cut from it, and so isn't independent of that hybrid's."}], "members": [{"member": "SiMeCl₃", "note": "Its own record lists a doubt. It lies at whichever site of one amorphous patch its own search chose, so a difference from another member can be that of their sites.", "r²SCAN+rVV10": -0.25, "HSE06-D3(BJ)": -0.15, "rev-vdW-DF2": -0.2, "RPBE": -0.25}, {"member": "SiMe₂Cl₂", "note": "It lies at whichever site of one amorphous patch its own search chose, so a difference from another member can be that of their sites.", "r²SCAN+rVV10": -0.19, "HSE06-D3(BJ)": -0.11, "rev-vdW-DF2": -0.17, "RPBE": -0.12}], "agreement": {"margin": 0.03, "all methods but RPBE": {"on_each_member's_sign": {"agree": 2, "disagree": 0}, "on_each_pair's_order": {"agree": 0, "disagree": 0, "too_close_to_tell": 1}}, "all methods": {"on_each_member's_sign": {"agree": 2, "disagree": 0}, "on_each_pair's_order": {"agree": 0, "disagree": 0, "too_close_to_tell": 1}}, "HSE06-D3(BJ) against r²SCAN+rVV10": {"on_each_member's_sign": {"agree": 2, "disagree": 0}, "on_each_pair's_order": {"agree": 1, "disagree": 0}, "mean_difference": 0.09, "mean_absolute_difference_as_percent_of_the_mean_size": 40.9, "mean_absolute_difference_in_changes_between_members_as_percent_of_their_mean_size": 33.3}, "rev-vdW-DF2 against r²SCAN+rVV10": {"on_each_member's_sign": {"agree": 2, "disagree": 0}, "on_each_pair's_order": {"agree": 0, "disagree": 0, "too_close_to_tell": 1}, "mean_difference": 0.035, "mean_absolute_difference_as_percent_of_the_mean_size": 15.9, "mean_absolute_difference_in_changes_between_members_as_percent_of_their_mean_size": 50.0}, "RPBE against r²SCAN+rVV10": {"on_each_member's_sign": {"agree": 2, "disagree": 0}, "on_each_pair's_order": {"agree": 1, "disagree": 0}, "mean_difference": 0.035, "mean_absolute_difference_as_percent_of_the_mean_size": 15.9, "mean_absolute_difference_in_changes_between_members_as_percent_of_their_mean_size": 116.7}}}]}